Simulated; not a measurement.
{"material": "ScSe on SiGe(001)", "family": "metallic compounds on silicon and germanium", "design": {"semiconductor": "SiGe", "face": "(001)", "contact": "ScSe"}, "name": "ScSe on SiGe(001)", "semiconductor": "SiGe", "semiconductor_face": "(001)", "contact": "ScSe", "contact_structure": "relaxed from COD 1537916", "contact_space_group": "Fm-3m", "spin": "none, so any magnetic order is left out", "terminating_element": null, "segregated_element": null, "method": "Periodic cells of alternating semiconductor and contact, each with two interfaces and its own orientation of the contact, which takes the strain. The learned potential PET-MAD chose each cell's endings and arrangement. Our DFT code then relaxed all but the semiconductor's middle in r²SCAN (PAW, 480 eV). A barrier joins r²SCAN's Fermi level to the bulk's HSE06 band edges through the electrostatic potential in that middle, with spin–orbit coupling in the valence edge. It and the interface energy are means of the cell's two interfaces. The interface energy is against the bulk semiconductor and the strained contact, whose strain energy is the learned potential's, at the chemical potentials given, which are in the middle of any range that is left free, and against the pure element for any added atoms. That with no reservoir has each cell at the potentials that favour it least, of those that the two crystals allow. A relaxation has settled once its forces are under 0.12 eV/Å and the next step promises under 0.03 eV, or once they are under 0.35 eV/Å and two steps have gained under 0.03 eV.", "check_against_measurements": {"summary": "This method failed its comparison with measurements on such contacts. Against published barriers of 12 compound contacts on Si and Ge, half of them sputtered nitrides and most with one reading, it was 0.30 eV off (root mean square). The difference between two contacts was 0.36 eV off, which is worse than the 0.26 eV of predicting none, and had the right sign in only 7 of 18 pairs that differ by 0.2 eV or more. Three of the nitrides, including the worst miss, had an amorphous layer at the interface, which the calculation lacks, but it fails without them too. SiGe and interface energies are unchecked. So these values are this method's, and aren't known to be a real contact's.", "properties": {}}, "notes": ["every interface is clean and at 0 K; the search lets the outer 3 to 4 Å of each crystal mix, which for a reactive metal can take up most or all of the contact, as that may be only 11 Å thick", "the search is short and can miss the lowest arrangement, and the barriers have no image lowering or band bending", "the k-mesh is shifted to leave out the zone's centre, so states at a band's very edge aren't sampled; a negative barrier means that the Fermi level lies in the band, and its size is rough", "VASP supplied the band edges' small steps from the k-mesh to the true extrema, and the spin–orbit shift", "SiGe is an ordered crystal, which stands for the alloy with equal parts"], "caution": "Some of these results are doubtful; see the notes after them.", "electron_barrier_eV": 0.96, "hole_barrier_eV": 0.07, "hse06_band_gap_eV": 1.03, "interface_energy_J_per_m2": 0.44, "interface_energy_with_no_reservoir_J_per_m2": 0.63, "values_are": "means over the cells", "cells_without_a_result": 0, "barrier_standard_error_eV": 0.1, "barrier_standard_error_is": "from the 0.14 eV by which such a contact's cells usually scatter", "chemical_potentials_against_the_elements_eV": {"Si": 0.01, "Ge": 0.01, "Sc": -1.82, "Se": -1.82}, "cells": [{"contact_face": "(100)", "contact_strains_percent": [1.6, 1.6], "area_angstrom2": 61.5, "formula": "Ge40Sc24Se24Si36", "electron_barrier_eV": 1.05, "hole_barrier_eV": -0.02, "interface_energy_J_per_m2": 0.33, "k_mesh": [4, 4, 1], "largest_force_eV_per_angstrom": 0.038, "relaxation_settled": true, "thickest_mixed_layer_angstrom": 0.0, "contact_atoms": 48, "contact_atoms_over_3.6_angstrom_from_the_semiconductors": 40, "structure_from_the_learned_potential": {"lattice_angstrom": [[7.841, 0.0, 0.0], [0.0, 7.841, 0.0], [-3.891, 3.91, 44.045]], "species": ["Se", "Se", "Se", "Se", "Sc", "Sc", "Sc", "Sc", "Se", "Se", "Sc", "Sc", "Sc", "Sc", "Se", "Se", "Ge", "Ge", "Ge", "Ge", "Si", "Si", "Si", "Si", "Ge", "Ge", "Ge", "Ge", "Si", "Si", "Si", "Si", "Ge", "Ge", "Ge", "Ge", "Si", "Si", "Si", "Si", "Ge", "Ge", "Ge", "Ge", "Si", "Si", "Si", "Si", "Ge", "Ge", "Ge", "Ge", "Si", "Si", "Si", "Si", "Ge", "Ge", "Ge", "Ge", "Si", "Si", "Si", "Si", "Ge", "Ge", "Ge", "Ge", "Si", "Si", "Si", "Si", "Ge", "Ge", "Ge", "Ge", "Si", "Si", "Si", "Si", "Ge", "Ge", "Ge", "Ge", "Si", "Si", "Si", "Si", "Ge", "Ge", "Ge", "Ge", "Se", "Se", "Sc", "Sc", "Sc", "Sc", "Se", "Se", "Sc", "Sc", "Sc", "Sc", "Se", "Se", "Se", "Se", "Sc", "Sc", "Sc", "Sc", "Se", "Se", "Se", "Se", "Sc", "Sc", "Sc", "Sc", "Se", "Se", "Se", "Se"], "cartesian_positions_angstrom": [[5.877, 3.942, -18.627], [1.956, 7.853, -18.635], [5.877, 7.852, -18.626], [1.956, 3.942, -18.636], [3.92, 1.977, -18.694], [-0.002, 1.977, -18.694], [3.92, 5.898, -18.624], [-0.001, 5.898, -18.624], [3.918, 1.977, -16.003], [7.84, 1.977, -16.004], [5.88, 0.043, -15.847], [5.88, 3.914, -15.848], [1.959, 0.043, -15.851], [1.96, 3.913, -15.851], [7.84, 5.898, -15.854], [3.918, 5.898, -15.854], [5.881, 3.289, -13.168], [1.96, 0.656, -13.168], [5.881, 0.656, -13.167], [1.96, 3.289, -13.169], [3.92, 0.159, -11.838], [7.841, 0.159, -11.838], [7.841, 3.781, -11.837], [3.92, 3.781, -11.837], [7.842, 5.89, -10.588], [3.92, 5.89, -10.588], [3.92, 1.968, -10.278], [7.842, 1.968, -10.278], [5.881, 5.885, -9.14], [1.96, 5.885, -9.138], [5.881, 1.966, -8.939], [1.96, 1.966, -8.938], [5.881, 7.801, -7.641], [1.961, 7.801, -7.64], [5.882, 3.969, -7.64], [1.961, 3.969, -7.639], [3.921, 3.942, -6.246], [3.921, -0.02, -6.246], [0.0, 3.942, -6.246], [-0.0, -0.02, -6.246], [3.921, 5.881, -4.852], [3.921, 1.96, -4.852], [0.0, 5.881, -4.852], [0.0, 1.96, -4.852], [5.881, 1.96, -3.465], [5.881, 5.881, -3.465], [1.96, 1.96, -3.465], [1.96, 5.881, -3.465], [5.881, 3.921, -2.079], [5.881, 0.0, -2.079], [1.96, 3.921, -2.079], [1.96, 0.0, -2.079], [0.0, 0.0, -0.693], [0.0, 3.921, -0.693], [3.921, 0.0, -0.693], [3.921, 3.921, -0.693], [0.0, 1.96, 0.693], [0.0, 5.881, 0.693], [3.921, 1.96, 0.693], [3.921, 5.881, 0.693], [1.96, 5.881, 2.079], [1.96, 1.96, 2.079], [5.881, 5.881, 2.079], [5.881, 1.96, 2.079], [1.96, 0.0, 3.465], [1.96, 3.921, 3.465], [5.881, 0.0, 3.465], [5.881, 3.921, 3.465], [3.921, 3.921, 4.852], [3.921, 0.0, 4.852], [7.841, 3.921, 4.852], [7.841, 0.0, 4.852], [3.958, 5.88, 6.246], [3.959, 1.959, 6.247], [7.803, 5.88, 6.246], [7.803, 1.959, 6.246], [1.959, 1.958, 7.548], [1.959, 5.878, 7.549], [5.88, 5.876, 7.739], [5.88, 1.956, 7.74], [1.96, 3.917, 8.888], [1.96, 7.838, 8.888], [5.88, 3.914, 9.19], [5.88, 7.835, 9.19], [0.146, 7.836, 10.445], [3.772, 3.914, 10.446], [0.146, 3.914, 10.445], [3.772, 7.835, 10.446], [0.641, 1.953, 11.776], [0.641, 5.874, 11.774], [3.277, 1.952, 11.779], [3.277, 5.873, 11.777], [5.894, 3.906, 14.46], [5.894, 7.827, 14.46], [3.912, 5.867, 14.461], [0.04, 5.867, 14.461], [3.912, 1.946, 14.464], [0.041, 1.946, 14.464], [1.975, 3.906, 14.608], [1.975, 7.827, 14.608], [5.901, 3.911, 17.229], [5.902, 7.831, 17.23], [1.982, 7.832, 17.3], [1.982, 3.912, 17.3], [3.943, 1.95, 17.245], [0.012, 1.951, 17.245], [0.012, 5.871, 17.236], [3.943, 5.871, 17.236], [3.944, 5.875, 19.958], [3.945, 1.955, 19.977], [0.025, 5.876, 19.958], [0.025, 1.955, 19.977], [1.982, 7.838, 19.991], [1.981, 3.914, 19.991], [5.902, 7.837, 19.954], [5.902, 3.914, 19.954], [1.988, 3.92, 22.693], [1.988, 7.841, 22.693], [5.908, 3.92, 22.673], [5.908, 7.841, 22.673], [0.022, 5.881, 22.664], [0.023, 1.96, 22.7], [3.946, 5.881, 22.664], [3.946, 1.96, 22.7]]}, "structure_relaxed_in_r2scan": {"lattice_angstrom": [[7.841, 0.0, 0.0], [0.0, 7.841, 0.0], [-3.894, 3.903, 44.013]], "species": ["Se", "Se", "Se", "Se", "Sc", "Sc", "Sc", "Sc", "Se", "Se", "Sc", "Sc", "Sc", "Sc", "Se", "Se", "Ge", "Ge", "Ge", "Ge", "Si", "Si", "Si", "Si", "Ge", "Ge", "Ge", "Ge", "Si", "Si", "Si", "Si", "Ge", "Ge", "Ge", "Ge", "Si", "Si", "Si", "Si", "Ge", "Ge", "Ge", "Ge", "Si", "Si", "Si", "Si", "Ge", "Ge", "Ge", "Ge", "Si", "Si", "Si", "Si", "Ge", "Ge", "Ge", "Ge", "Si", "Si", "Si", "Si", "Ge", "Ge", "Ge", "Ge", "Si", "Si", "Si", "Si", "Ge", "Ge", "Ge", "Ge", "Si", "Si", "Si", "Si", "Ge", "Ge", "Ge", "Ge", "Si", "Si", "Si", "Si", "Ge", "Ge", "Ge", "Ge", "Se", "Se", "Sc", "Sc", "Sc", "Sc", "Se", "Se", "Sc", "Sc", "Sc", "Sc", "Se", "Se", "Se", "Se", "Sc", "Sc", "Sc", "Sc", "Se", "Se", "Se", "Se", "Sc", "Sc", "Sc", "Sc", "Se", "Se", "Se", "Se"], "cartesian_positions_angstrom": [[5.878, 3.939, -18.598], [1.957, 7.852, -18.61], [5.877, 7.851, -18.599], [1.957, 3.938, -18.61], [3.928, 1.975, -18.68], [-0.014, 1.974, -18.68], [3.926, 5.895, -18.638], [-0.013, 5.895, -18.637], [3.916, 1.974, -15.998], [7.841, 1.974, -15.997], [5.878, 0.031, -15.808], [5.878, 3.917, -15.806], [1.958, 0.03, -15.806], [1.957, 3.918, -15.804], [7.84, 5.895, -15.844], [3.916, 5.895, -15.844], [5.88, 3.273, -13.162], [1.959, 0.662, -13.161], [5.88, 0.662, -13.162], [1.959, 3.273, -13.161], [3.919, 0.142, -11.842], [7.84, 0.142, -11.842], [7.84, 3.79, -11.841], [3.919, 3.79, -11.841], [7.841, 5.886, -10.588], [3.92, 5.886, -10.588], [3.92, 1.966, -10.291], [7.841, 1.966, -10.291], [5.88, 5.885, -9.141], [1.96, 5.885, -9.14], [5.88, 1.964, -8.947], [1.96, 1.964, -8.946], [5.881, 7.799, -7.648], [1.96, 7.799, -7.647], [5.881, 3.968, -7.648], [1.96, 3.969, -7.647], [3.92, 3.94, -6.251], [3.92, -0.018, -6.251], [-0.001, 3.94, -6.251], [-0.001, -0.018, -6.251], [3.921, 5.881, -4.852], [3.921, 1.96, -4.852], [0.0, 5.881, -4.852], [0.0, 1.96, -4.852], [5.881, 1.96, -3.465], [5.881, 5.881, -3.465], [1.96, 1.96, -3.465], [1.96, 5.881, -3.465], [5.881, 3.921, -2.079], [5.881, 0.0, -2.079], [1.96, 3.921, -2.079], [1.96, 0.0, -2.079], [0.0, 0.0, -0.693], [0.0, 3.921, -0.693], [3.921, 0.0, -0.693], [3.921, 3.921, -0.693], [0.0, 1.96, 0.693], [0.0, 5.881, 0.693], [3.921, 1.96, 0.693], [3.921, 5.881, 0.693], [1.96, 5.881, 2.079], [1.96, 1.96, 2.079], [5.881, 5.881, 2.079], [5.881, 1.96, 2.079], [1.96, 0.0, 3.465], [1.96, 3.921, 3.465], [5.881, 0.0, 3.465], [5.881, 3.921, 3.465], [3.921, 3.921, 4.852], [3.921, 0.0, 4.852], [7.841, 3.921, 4.852], [7.841, 0.0, 4.852], [3.961, 5.881, 6.25], [3.961, 1.96, 6.25], [7.803, 5.881, 6.25], [7.803, 1.96, 6.25], [1.962, 1.958, 7.555], [1.962, 5.878, 7.556], [5.882, 5.878, 7.737], [5.882, 1.958, 7.737], [1.962, 3.918, 8.899], [1.962, 7.839, 8.899], [5.883, 3.918, 9.186], [5.883, 7.838, 9.186], [0.136, 7.837, 10.446], [3.789, 3.916, 10.446], [0.136, 3.916, 10.446], [3.789, 7.837, 10.447], [0.657, 1.956, 11.766], [0.657, 5.876, 11.766], [3.27, 1.956, 11.767], [3.27, 5.876, 11.768], [5.897, 3.91, 14.454], [5.897, 7.834, 14.454], [3.919, 5.871, 14.415], [0.034, 5.872, 14.416], [3.921, 1.95, 14.413], [0.033, 1.951, 14.414], [1.977, 3.91, 14.606], [1.977, 7.834, 14.606], [5.899, 3.922, 17.25], [5.899, 7.824, 17.249], [1.979, 7.822, 17.29], [1.98, 3.924, 17.29], [3.942, 1.952, 17.22], [0.015, 1.952, 17.221], [0.014, 5.873, 17.209], [3.943, 5.873, 17.209], [3.947, 5.875, 19.949], [3.948, 1.955, 19.973], [0.016, 5.875, 19.949], [0.014, 1.955, 19.974], [1.981, 7.837, 19.982], [1.981, 3.913, 19.982], [5.902, 7.836, 19.952], [5.902, 3.914, 19.952], [1.984, 3.913, 22.676], [1.984, 7.843, 22.676], [5.905, 3.912, 22.652], [5.905, 7.845, 22.652], [0.022, 5.878, 22.643], [0.022, 1.957, 22.674], [3.946, 5.878, 22.643], [3.945, 1.957, 22.674]]}}, {"contact_face": "(100)", "contact_strains_percent": [1.6, 1.6], "area_angstrom2": 76.9, "formula": "Ge45Sc28Se30Si40", "electron_barrier_eV": 0.87, "hole_barrier_eV": 0.16, "interface_energy_J_per_m2": 0.55, "rough_electron_barriers_at_the_semiconductors_upper_and_lower_faces_from_the_field_in_its_middle_eV": [0.77, 0.98], "k_mesh": [4, 4, 1], "largest_force_eV_per_angstrom": 0.084, "relaxation_settled": true, "thickest_mixed_layer_angstrom": 0.0, "contact_atoms": 58, "contact_atoms_over_3.6_angstrom_from_the_semiconductors": 43, "structure_from_the_learned_potential": {"lattice_angstrom": [[3.921, 7.841, 0.0], [-7.841, 3.921, 0.0], [-1.614, 0.241, 41.362]], "species": ["Se", "Se", "Sc", "Se", "Se", "Sc", "Se", "Sc", "Sc", "Sc", "Se", "Se", "Se", "Se", "Se", "Sc", "Sc", "Sc", "Sc", "Ge", "Ge", "Ge", "Ge", "Ge", "Si", "Si", "Si", "Si", "Si", "Ge", "Ge", "Ge", "Ge", "Ge", "Si", "Si", "Si", "Si", "Si", "Ge", "Ge", "Ge", "Ge", "Ge", "Si", "Si", "Si", "Si", "Si", "Ge", "Ge", "Ge", "Ge", "Ge", "Si", "Si", "Si", "Si", "Si", "Ge", "Ge", "Ge", "Ge", "Ge", "Si", "Si", "Si", "Si", "Si", "Ge", "Ge", "Ge", "Ge", "Ge", "Si", "Si", "Si", "Si", "Si", "Ge", "Ge", "Ge", "Ge", "Ge", "Si", "Si", "Si", "Si", "Si", "Ge", "Ge", "Ge", "Ge", "Ge", "Si", "Si", "Si", "Si", "Si", "Ge", "Ge", "Ge", "Ge", "Ge", "Se", "Sc", "Sc", "Se", "Sc", "Sc", "Se", "Se", "Se", "Sc", "Sc", "Sc", "Se", "Se", "Se", "Se", "Sc", "Sc", "Se", "Sc", "Sc", "Sc", "Sc", "Sc", "Se", "Se", "Se", "Se", "Se", "Sc", "Sc", "Sc", "Sc", "Sc", "Se", "Se", "Se", "Se", "Se"], "cartesian_positions_angstrom": [[-2.271, 9.549, -15.988], [0.072, 6.419, -15.983], [0.473, 9.175, -15.996], [-0.694, 0.944, -15.943], [-5.428, 7.196, -15.908], [-5.798, 4.44, -15.959], [-3.079, 4.091, -15.889], [2.831, 6.018, -15.938], [-0.336, 3.69, -15.894], [-2.684, 6.845, -15.882], [0.552, 9.121, -13.341], [2.814, 6.117, -13.315], [-5.837, 4.217, -13.285], [-2.537, 6.917, -13.213], [-0.507, 3.703, -13.213], [0.124, 6.383, -13.176], [-0.607, 0.94, -13.05], [-3.23, 4.172, -12.709], [-2.11, 9.531, -12.221], [-0.016, 6.163, -10.493], [-0.046, 1.284, -10.412], [-3.896, 5.274, -10.35], [-3.967, 2.592, -10.315], [-3.881, 10.402, -10.31], [-5.905, 5.746, -9.104], [1.92, 5.948, -9.12], [-1.976, 1.922, -9.067], [-1.909, 5.835, -9.079], [-1.956, 9.939, -8.931], [-5.872, 7.823, -7.779], [-1.982, 7.843, -7.694], [-1.868, 3.892, -7.642], [1.874, 7.836, -7.614], [-5.878, 3.979, -7.485], [-0.06, 7.84, -6.235], [-3.852, 3.926, -6.232], [-3.947, 7.84, -6.295], [-0.058, 0.008, -6.222], [0.072, 3.914, -6.261], [-3.921, 1.96, -4.852], [-3.921, 5.881, -4.852], [-3.921, 9.802, -4.852], [0.0, 1.96, -4.852], [0.0, 5.881, -4.852], [1.96, 5.881, -3.465], [-1.96, 1.96, -3.465], [-1.96, 5.881, -3.465], [-1.96, 9.802, -3.465], [-5.881, 5.881, -3.465], [1.96, 7.841, -2.079], [-1.96, 3.921, -2.079], [-1.96, 7.841, -2.079], [-5.881, 3.921, -2.079], [1.96, 3.921, -2.079], [-3.921, 7.841, -0.693], [0.0, 0.0, -0.693], [0.0, 3.921, -0.693], [0.0, 7.841, -0.693], [-3.921, 3.921, -0.693], [-3.921, 9.802, 0.693], [0.0, 1.96, 0.693], [0.0, 5.881, 0.693], [-3.921, 1.96, 0.693], [-3.921, 5.881, 0.693], [-1.96, 5.881, 2.079], [-1.96, 9.802, 2.079], [-5.881, 5.881, 2.079], [1.96, 5.881, 2.079], [-1.96, 1.96, 2.079], [-1.96, 7.841, 3.465], [-5.881, 3.921, 3.465], [1.96, 3.921, 3.465], [1.96, 7.841, 3.465], [-1.96, 3.921, 3.465], [0.0, 3.921, 4.852], [0.0, 7.841, 4.852], [-3.921, 3.921, 4.852], [-3.921, 7.841, 4.852], [0.0, 0.0, 4.852], [-0.011, 5.878, 6.244], [-3.892, 1.955, 6.251], [-3.909, 5.874, 6.238], [-3.922, 9.802, 6.242], [-0.025, 1.969, 6.256], [-5.883, 5.925, 7.597], [-1.944, 9.747, 7.608], [1.947, 5.947, 7.628], [-1.963, 5.774, 7.656], [-1.962, 1.993, 7.717], [-5.833, 3.918, 8.9], [-1.958, 7.74, 8.983], [1.912, 3.995, 8.981], [1.944, 7.865, 9.106], [-1.968, 3.901, 9.221], [-3.969, 7.76, 10.338], [-7.736, 3.993, 10.35], [-0.072, 7.794, 10.485], [-4.057, 3.948, 10.523], [0.087, 3.915, 10.576], [-3.143, 9.771, 11.338], [-0.634, 9.767, 11.798], [-4.554, 5.942, 11.824], [0.644, 1.898, 11.828], [0.444, 5.904, 11.859], [-3.924, 9.787, 14.419], [0.342, 0.935, 14.402], [-4.238, 6.881, 14.4], [-1.544, 6.753, 14.484], [-1.1, 9.442, 14.46], [1.132, 6.216, 14.482], [1.573, 8.906, 14.549], [0.942, 3.54, 14.661], [-4.84, 4.272, 14.664], [-1.538, 6.629, 17.227], [-2.338, 1.17, 17.258], [-3.903, 9.781, 17.245], [-4.274, 7.035, 17.238], [-1.942, 3.9, 17.243], [-7.45, 4.687, 17.239], [-1.163, 9.388, 17.247], [0.805, 3.512, 17.315], [-4.682, 4.293, 17.318], [1.199, 6.255, 17.256], [-1.152, 9.405, 19.976], [-7.437, 4.692, 19.983], [-1.935, 3.907, 19.99], [-4.278, 7.045, 19.99], [1.203, 6.248, 19.984], [-4.686, 4.305, 20.008], [0.81, 3.511, 20.005], [-1.543, 6.653, 19.948], [-3.899, 9.787, 19.944], [1.586, 8.999, 19.969], [-4.682, 4.303, 22.709], [0.804, 3.52, 22.708], [-1.543, 6.649, 22.642], [-3.888, 9.787, 22.645], [1.608, 9.023, 22.667], [-4.29, 7.044, 22.72], [1.201, 6.27, 22.697], [-1.144, 9.396, 22.675], [-7.423, 4.694, 22.694], [-1.942, 3.915, 22.724]]}, "structure_relaxed_in_r2scan": {"lattice_angstrom": [[3.921, 7.841, 0.0], [-7.841, 3.921, 0.0], [-1.61, 0.233, 41.362]], "species": ["Se", "Se", "Sc", "Se", "Se", "Sc", "Se", "Sc", "Sc", "Sc", "Se", "Se", "Se", "Se", "Se", "Sc", "Sc", "Sc", "Sc", "Ge", "Ge", "Ge", "Ge", "Ge", "Si", "Si", "Si", "Si", "Si", "Ge", "Ge", "Ge", "Ge", "Ge", "Si", "Si", "Si", "Si", "Si", "Ge", "Ge", "Ge", "Ge", "Ge", "Si", "Si", "Si", "Si", "Si", "Ge", "Ge", "Ge", "Ge", "Ge", "Si", "Si", "Si", "Si", "Si", "Ge", "Ge", "Ge", "Ge", "Ge", "Si", "Si", "Si", "Si", "Si", "Ge", "Ge", "Ge", "Ge", "Ge", "Si", "Si", "Si", "Si", "Si", "Ge", "Ge", "Ge", "Ge", "Ge", "Si", "Si", "Si", "Si", "Si", "Ge", "Ge", "Ge", "Ge", "Ge", "Si", "Si", "Si", "Si", "Si", "Ge", "Ge", "Ge", "Ge", "Ge", "Se", "Sc", "Sc", "Se", "Sc", "Sc", "Se", "Se", "Se", "Sc", "Sc", "Sc", "Se", "Se", "Se", "Se", "Sc", "Sc", "Se", "Sc", "Sc", "Sc", "Sc", "Sc", "Se", "Se", "Se", "Se", "Se", "Sc", "Sc", "Sc", "Sc", "Sc", "Se", "Se", "Se", "Se", "Se"], "cartesian_positions_angstrom": [[-2.272, 9.553, -16.007], [0.068, 6.417, -15.961], [0.476, 9.155, -15.966], [-0.695, 0.937, -15.932], [-5.426, 7.193, -15.929], [-5.806, 4.455, -15.889], [-3.069, 4.088, -15.902], [2.824, 5.999, -15.886], [-0.321, 3.7, -15.808], [-2.684, 6.841, -15.794], [0.544, 9.132, -13.328], [2.795, 6.101, -13.288], [-5.841, 4.25, -13.242], [-2.558, 6.922, -13.164], [-0.527, 3.704, -13.154], [0.116, 6.383, -13.162], [-0.636, 0.951, -13.033], [-3.241, 4.115, -12.662], [-2.151, 9.572, -12.212], [0.002, 6.152, -10.458], [-0.043, 1.287, -10.408], [-3.892, 5.246, -10.324], [-3.962, 2.567, -10.293], [-3.879, 10.432, -10.286], [-5.91, 5.76, -9.098], [1.958, 5.935, -9.08], [-1.967, 1.926, -9.052], [-1.923, 5.839, -9.05], [-1.952, 9.928, -8.915], [-5.866, 7.813, -7.756], [-1.975, 7.846, -7.676], [-1.876, 3.888, -7.632], [1.882, 7.846, -7.605], [-5.878, 3.985, -7.488], [-0.052, 7.834, -6.229], [-3.858, 3.925, -6.227], [-3.939, 7.838, -6.284], [-0.053, 0.009, -6.216], [0.067, 3.915, -6.255], [-3.921, 1.96, -4.852], [-3.921, 5.881, -4.852], [-3.921, 9.802, -4.852], [0.0, 1.96, -4.852], [0.0, 5.881, -4.852], [1.96, 5.881, -3.465], [-1.96, 1.96, -3.465], [-1.96, 5.881, -3.465], [-1.96, 9.802, -3.465], [-5.881, 5.881, -3.465], [1.96, 7.841, -2.079], [-1.96, 3.921, -2.079], [-1.96, 7.841, -2.079], [-5.881, 3.921, -2.079], [1.96, 3.921, -2.079], [-3.921, 7.841, -0.693], [0.0, 0.0, -0.693], [0.0, 3.921, -0.693], [0.0, 7.841, -0.693], [-3.921, 3.921, -0.693], [-3.921, 9.802, 0.693], [0.0, 1.96, 0.693], [0.0, 5.881, 0.693], [-3.921, 1.96, 0.693], [-3.921, 5.881, 0.693], [-1.96, 5.881, 2.079], [-1.96, 9.802, 2.079], [-5.881, 5.881, 2.079], [1.96, 5.881, 2.079], [-1.96, 1.96, 2.079], [-1.96, 7.841, 3.465], [-5.881, 3.921, 3.465], [1.96, 3.921, 3.465], [1.96, 7.841, 3.465], [-1.96, 3.921, 3.465], [0.0, 3.921, 4.852], [0.0, 7.841, 4.852], [-3.921, 3.921, 4.852], [-3.921, 7.841, 4.852], [0.0, 0.0, 4.852], [-0.016, 5.88, 6.241], [-3.897, 1.957, 6.244], [-3.922, 5.872, 6.239], [-3.926, 9.804, 6.243], [-0.028, 1.969, 6.253], [-5.894, 5.919, 7.604], [-1.944, 9.757, 7.599], [1.94, 5.944, 7.624], [-1.972, 5.784, 7.648], [-1.969, 1.999, 7.702], [-5.826, 3.914, 8.914], [-1.95, 7.755, 8.966], [1.918, 3.996, 8.978], [1.935, 7.873, 9.083], [-1.973, 3.907, 9.208], [-3.959, 7.751, 10.329], [-7.768, 4.013, 10.35], [-0.069, 7.822, 10.463], [-4.043, 3.957, 10.527], [0.08, 3.917, 10.551], [-3.102, 9.786, 11.237], [-0.643, 9.774, 11.794], [-4.54, 5.954, 11.832], [0.681, 1.914, 11.809], [0.462, 5.923, 11.834], [-3.892, 9.783, 14.377], [0.366, 0.954, 14.371], [-4.241, 6.89, 14.418], [-1.551, 6.762, 14.432], [-1.082, 9.455, 14.471], [1.143, 6.208, 14.442], [1.593, 8.908, 14.503], [0.923, 3.548, 14.625], [-4.816, 4.276, 14.621], [-1.52, 6.618, 17.108], [-2.332, 1.17, 17.181], [-3.904, 9.778, 17.186], [-4.273, 7.04, 17.23], [-1.935, 3.9, 17.26], [-7.435, 4.68, 17.222], [-1.157, 9.379, 17.24], [0.792, 3.509, 17.26], [-4.654, 4.294, 17.251], [1.209, 6.258, 17.232], [-1.148, 9.418, 19.987], [-7.443, 4.716, 20.0], [-1.93, 3.906, 20.028], [-4.291, 7.023, 19.993], [1.204, 6.237, 19.972], [-4.689, 4.304, 19.972], [0.814, 3.514, 19.972], [-1.543, 6.658, 19.928], [-3.896, 9.79, 19.917], [1.586, 8.996, 19.944], [-4.669, 4.3, 22.673], [0.785, 3.522, 22.668], [-1.547, 6.645, 22.676], [-3.882, 9.791, 22.619], [1.606, 9.042, 22.671], [-4.293, 7.052, 22.735], [1.206, 6.277, 22.705], [-1.145, 9.395, 22.686], [-7.419, 4.688, 22.716], [-1.941, 3.919, 22.752]]}}], "notes_on_the_results": {"notes": ["at hole barriers under 0.13 eV the Fermi level is inside r²SCAN's own valence band, whose holes may hold the barrier up", "the search could add or remove atoms at the chemical potentials given, as if from a reservoir, and the interface energy includes what that gained; had the two crystals been their only source, with pure elements left over, the same cells would give 0.63 J/m², or less if those elements reacted in turn"]}, "run_times": ["structure search with the learned potential PET-MAD, 3 runs (108 to 143 atoms): 609 to 636 s each on 16 vCPUs (AMD EPYC).", "r²SCAN relaxation in our DFT code, 2 runs (124 to 143 atoms): 107 to 176 s each on 16 vCPUs (AMD EPYC).", "r²SCAN single point in our DFT code (124 atoms): 584 s on 16 vCPUs (AMD EPYC).", "r²SCAN single point in our DFT code (143 atoms): 314 s on 16 vCPUs (AMD EPYC)."]}